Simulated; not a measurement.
{"series": "On bare CoO(100), one Co atom takes one CF₃COO after another", "what_changes": "their number", "about": "These values are gathered from the members' own records, and the series may have further members that aren't given here. A pair of members is compared in the methods that have both. The methods disagree on it if two put it in opposite orders, each by more than any stated margin, and it's otherwise too close to tell if one is within that margin. Signs are counted likewise. A percentage is null where the mean size is within the margin. Agreement between methods doesn't show that they're right.", "quantities": [{"quantity": "the energy to take up the last ligand from its acid, in eV", "methods_and_checks": ["A model of a step in thermal atomic layer etching. Materials and reagents are varied systematically, so this pair needn't be a known or workable etch. Each value is the energy of its equation's right side less the left, so a large positive one is a very unfavourable step. What isn't in square brackets is a gas. Each gas is the one written molecule, though some would condense or form dimers, as those of Al and Ga do strongly. Plane-wave PAW DFT, with no zero-point terms. Learned potentials proposed the structures, r²SCAN+rVV10 converged them, and any other method is a single point on those. RPBE has no dispersion term, so can put a state that dispersion binds, as it does a large adsorbed molecule, far too high. This sort missed our check against whether acetylacetone etches oxide powders continuously, a little or not at all, which tests only an order. Over 9 cases, the energy of an atom's whole removal from one flat face in r²SCAN+rVV10 put 7 of 20 like pairs (35%) in the measured order, where the mark was 75% and chance gives 50%. So these energies alone don't tell which oxides an acid etches. No other acid was tested. Split afterwards, 4 of 6 pairs of one valence were right, but only 3 of the other 14. The likely reason is that these energies lack the entropy of the gas that is used up, and so favour a metal that takes more ligands. With two or more ligands on the atom, one search alone can miss a far lower form. "], "members": [{"member": "1", "note": "[surface] + CF₃COOH → [Co with 1 CF₃COO, 1 H]. HSE06-D3(BJ) and rev-vdW-DF2 are less sure here.", "r²SCAN+rVV10": -1.85, "HSE06-D3(BJ)": -1.66, "rev-vdW-DF2": -1.46, "RPBE": -0.27}, {"member": "2", "note": "[Co with 1 CF₃COO, 1 H] + CF₃COOH → [Co with 2 CF₃COO, 2 H]. With 2 CF₃COO, a form with a ligand on a neighbouring atom may lie lower. HSE06-D3(BJ), RPBE and rev-vdW-DF2 are less sure here. Its own record lists a doubt.", "r²SCAN+rVV10": -1.56, "HSE06-D3(BJ)": -1.09, "rev-vdW-DF2": -1.96, "RPBE": -0.97}], "agreement": {"margin": 0.03, "all methods but RPBE": {"on_each_member's_sign": {"agree": 2, "disagree": 0}, "on_each_pair's_order": {"agree": 0, "disagree": 1}}, "all methods": {"on_each_member's_sign": {"agree": 2, "disagree": 0}, "on_each_pair's_order": {"agree": 0, "disagree": 1}}, "HSE06-D3(BJ) against r²SCAN+rVV10": {"on_each_member's_sign": {"agree": 2, "disagree": 0}, "on_each_pair's_order": {"agree": 1, "disagree": 0}, "mean_difference": 0.33, "mean_absolute_difference_as_percent_of_the_mean_size": 19.4, "mean_absolute_difference_in_changes_between_members_as_percent_of_their_mean_size": 96.6}, "rev-vdW-DF2 against r²SCAN+rVV10": {"on_each_member's_sign": {"agree": 2, "disagree": 0}, "on_each_pair's_order": {"agree": 0, "disagree": 1}, "mean_difference": -0.005, "mean_absolute_difference_as_percent_of_the_mean_size": 23.2, "mean_absolute_difference_in_changes_between_members_as_percent_of_their_mean_size": 272.4}, "RPBE against r²SCAN+rVV10": {"on_each_member's_sign": {"agree": 2, "disagree": 0}, "on_each_pair's_order": {"agree": 0, "disagree": 1}, "mean_difference": 1.08, "mean_absolute_difference_as_percent_of_the_mean_size": 63.6, "mean_absolute_difference_in_changes_between_members_as_percent_of_their_mean_size": 341.4}}}]}